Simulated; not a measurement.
{"formula": "K4V2S7", "space_group": "C2/m", "property": "effective masses", "method": {"name": "r²SCAN+rVV10 without spin–orbit coupling or phonons, as the bare bands' conductivity masses, averaged over each edge's carriers at 300 K", "program": "The DFT code and BoltzTraP2 26.3.1", "known_error": "In our tests against HSE06 with spin–orbit coupling, r²SCAN's mean masses were 8% off for the electrons of 12 semiconductors and 13% off for the holes of nine, which were mostly too light."}, "notes": ["A carrier's mass is the harmonic mean over directions.", "The distance to the next band is the least at one k-point, among the states within 0.1 eV of the edge.", "Coordinates of k are in the reciprocal axes of the conventional cell.", "The remaining notes are on the crystal's structure and ground state.", "The gap in r²SCAN+rVV10 is typically 20 to 30% too narrow, by our tests."], "structure": {"cell": {"a": 12.319, "b": 7.084, "c": 8.688, "beta": 105.48}, "sites": [["K", "2a", 0, 0, 0], ["K", "2c", 0, 0, 0.5], ["K", "4i", 0.3356, 0, 0.268], ["V", "4i", 0.3534, 0, 0.7879], ["S", "2b", 0, 0.5, 0], ["S", "4i", 0.1973, 0, 0.8492], ["S", "8j", 0.1303, 0.2572, 0.3429]], "relaxed_in": "r²SCAN+rVV10", "starting_structure": "a calculated one from the Open Quantum Materials Database"}, "values": {"electron_mass_mₑ": 3.0, "electron_masses_by_direction_mₑ": {"at 25° from the normal to the ab plane": 1.5, "along b": 3.8, "at 5° from [10−1]": 11}, "electron_density_of_states_mass_mₑ": 6.2, "effective_density_of_conduction_states_at_300_K_per_cm3": 3.9e+20, "conduction_bottom_at": "zone-boundary point k = (1, 0, −0.5)", "distance_to_the_next_conduction_band_eV": 0.0, "hole_mass_mₑ": 0.73, "hole_masses_by_direction_mₑ": {"at 22° from the normal to the ab plane": 0.34, "along b": 1.1, "at 8° from [10−1]": 4.8}, "hole_density_of_states_mass_mₑ": 1.1, "effective_density_of_valence_states_at_300_K_per_cm3": 2.8e+19, "valence_top_at": "Γ", "distance_to_the_next_valence_band_eV": 0.26}, "ground_state": {"method": "r²SCAN+rVV10", "program": "dft", "energy_above_hull_meV_per_atom": 73, "magnetic_order": "none"}, "run_times": {"this_property": ["r²SCAN+rVV10 single point with band energies, 6 runs (13 atoms, 30 k-points): from 5 s (bands at 46 k-points) to 27 s (bands at 320 k-points) on 16 vCPUs, summing to 76 s.", "BoltzTraP2, band interpolation and Boltzmann transport (13 atoms, 6 bands, 731 irreducible k-points): 29 s on 4 vCPUs (Intel Xeon).", "Together these used 22 vCPU-minutes."]}}